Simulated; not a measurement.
{"formula": "ZnHSe", "space_group": "C2/m", "property": "band gap", "method": {"name": "HSE06, without phonons or spin–orbit coupling, but for the values that name the coupling", "program": "dft", "known_error": "In our tests on 150 semiconductors to which it gave 1 to 4 eV, HSE06 missed the measured gap by 0.3 eV on average, and was up to about 1 eV too narrow in ionic ones."}, "notes": ["The change that spin–orbit coupling makes to the gap is from HSE06 made self-consistent with it.", "In our tests on 16 gaps under 4 eV, HSE06 with the coupling was 0.2 eV narrower than measured on average, and it can be 1 eV narrower in an ionic crystal."], "structure": {"cell": {"a": 6.965, "b": 4.02, "c": 8.983, "beta": 103.94}, "sites": [["Zn", "4i", 0.1325, 0, 0.3917], ["H", "4i", 0.0509, 0, 0.9935], ["Se", "4i", 0.2271, 0, 0.6928]], "relaxed_in": "r²SCAN+rVV10", "starting_structure": "a calculated one from the Alexandria database"}, "values": {"band_gap_eV": 3.03, "gap_type": "direct", "valence_top_at": "Γ", "conduction_bottom_at": "Γ", "least_direct_gap_eV": 3.03, "band_gap_with_spin_orbit_eV": 2.89, "least_direct_gap_with_spin_orbit_eV": 2.89}, "ground_state": {"method": "r²SCAN+rVV10", "program": "dft", "energy_above_hull_meV_per_atom": 105, "band_gap_eV": 2.37, "magnetic_order": "none"}, "notes_on_the_results": {"notes": ["The remaining notes are on the crystal's structure and ground state.", "The crystal's relaxation began in space group P-1 with 6 atoms in the primitive cell, and ended within 0.03 Å of the higher symmetry of space group C2/m."]}, "run_times": {"this_property": ["HSE06 single point, 2 runs (6 atoms): 11 s (72 k-points) and 12 s (96 k-points) on 16 vCPUs (Intel Xeon).", "r²SCAN+SOC single point with band energies (6 atoms, 60 k-points, with a search for the band edges over many further k-points): 9 s on 16 vCPUs (Intel Xeon).", "HSE06+SOC single point (6 atoms, 72 k-points): 70 s on 16 vCPUs (Intel Xeon).", "r²SCAN single point, 2 runs (6 atoms): 8 s (96 k-points) and 27 s (324 k-points) on 4 vCPUs (Intel Xeon).", "r²SCAN single point with band energies, 2 runs (6 atoms, 96 k-points): 11 s (bands at 7 k-points) and 19 s (bands at 232 k-points) on 4 vCPUs (Intel Xeon).", "Together these used 32 vCPU-minutes."]}}